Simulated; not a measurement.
{"formula": "Zr2TiIn", "space_group": "C2/m", "property": "altermagnetism and spin splitting", "method": {"name": "r²SCAN", "program": "dft", "known_error": "Its classing of a given order agreed with a second analysis for all 137 antiferromagnets in our tests, so it is as sure as the calculated order and structure."}, "notes": ["The remaining notes are on the crystal's structure and ground state.", "r²SCAN can give a metal moments that are too large, or that the real one lacks, and can choose the wrong order."], "values": {"is_altermagnet": false, "largest_spin_moment_within_a_sphere_μB": 1.28}, "structure": {"cell": {"a": 10.418, "b": 6.343, "c": 5.257, "beta": 99.5}, "sites": [["Zr", "8j", 0.1222, 0.2512, 0.2841], ["Ti", "4i", 0.1177, 0, 0.7909], ["In", "4i", 0.3618, 0, 0.2053]], "relaxed_in": "r²SCAN", "starting_structure": "a calculated one from the Alexandria database"}, "ground_state": {"method": "r²SCAN", "program": "dft", "energy_above_hull_meV_per_atom": 42, "magnetic_order": "antiferromagnetic"}, "notes_on_the_results": {"notes": ["In the calculated order, spins are opposed in all of the Ti–Ti pairs at 3.55 Å and in all at 3.59 Å. The real crystal's pattern can be another.", "It isn't an altermagnet, since an inversion takes one spin's atoms to the other's, which makes the two spins' bands the same at every k-point. None of the orders that were searched is one."]}}